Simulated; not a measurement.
{"formula": "Ge2Se3S", "space_group": "Cm", "property": "Seebeck coefficient against doping and temperature", "of": {"carriers": "holes"}, "method": {"name": "Boltzmann equation at a constant relaxation time, on HSE06's bands with spin–orbit coupling, as our own script fitted them to its levels and r²SCAN's", "program": "The DFT code and BoltzTraP2 26.3.1", "known_error": "In our only tests with gaps over 1 eV in r²SCAN, on three oxides and TiCoSb, whose gaps reach 2.2 eV, it fell short of all 14 measured coefficients, typically by a third."}, "notes": ["BoltzTraP2 interpolated the bands from 362 k-points that symmetry leaves distinct, and misses further points near the edges by about 1 meV.", "Each mass is that of one parabolic band with as many holes and the same conductivity or Seebeck coefficient.", "The values without an axis are for grains of all orientations side by side. In so low a symmetry the axes are the conductivity's principal ones, which are found anew at each doping and temperature.", "While one sign of carrier conducts, the coefficient depends on how the relaxation time changes with energy, and not on its length. The second set of values has scattering in proportion to the density of states, which in doped crystals missed measurements by more, nearly always falling short, and sometimes had the wrong sign.", "Doping only moves the Fermi level in the static crystal's bands, which is crude at 10²¹ per cm³. Phonon drag and polarons are left out, and whether the crystal can be so doped or so heated isn't calculated.", "The remaining notes are on the crystal's structure and ground state.", "The gap in r²SCAN+rVV10 is typically 20 to 30% too narrow, by our tests."], "caution": "Some of these results are doubtful; see the notes after them.", "structure": {"cell": {"a": 10.997, "b": 6.062, "c": 6.196, "beta": 124.58}, "sites": [["Ge", "4b", 0, 0.2476, 0], ["Se", "2a", 0.1346, 0, 0.355], ["Se", "2a", 0.3659, 0, 0.081], ["Se", "2a", 0.6286, 0, 0.9065], ["S", "2a", 0.8751, 0, 0.6771]], "relaxed_in": "r²SCAN+rVV10", "starting_structure": "a calculated one from the Open Quantum Materials Database"}, "values": {"net_doping_per_cm3": [1e+18, 1e+19, 1e+20, 1e+21], "seebeck_coefficient_microvolt_per_K": {"300 K": [551, 360, 206, 96], "600 K": [710, 512, 320, 150], "900 K": [766, 568, 371, 181]}, "seebeck_coefficient_with_scattering_by_density_of_states_microvolt_per_K": {"300 K": [406, 213, 56, 26], "600 K": [562, 365, 179, 61], "900 K": [651, 453, 260, 101]}, "seebeck_coefficient_by_axis_microvolt_per_K": {"best conducting": {"300 K": [518, 326, 190, 102], "600 K": [725, 527, 334, 155], "900 K": [774, 576, 379, 186]}, "second": {"300 K": [578, 387, 209, 109], "600 K": [671, 474, 338, 162], "900 K": [777, 579, 381, 188]}, "third": {"300 K": [573, 382, 224, 71], "600 K": [729, 531, 284, 124], "900 K": [738, 540, 344, 162]}}, "conductivity_over_relaxation_time_1e18_per_ohm_m_s": {"300 K": [0.028, 0.27, 2.3, 16], "600 K": [0.017, 0.17, 1.7, 14], "900 K": [0.013, 0.13, 1.3, 11]}, "conductivity_over_relaxation_time_by_axis_1e18_per_ohm_m_s": {"best conducting": {"300 K": [0.035, 0.33, 2.6, 21], "600 K": [0.02, 0.2, 2.0, 17], "900 K": [0.016, 0.16, 1.6, 14]}, "second": {"300 K": [0.027, 0.27, 2.4, 15], "600 K": [0.016, 0.16, 1.5, 14], "900 K": [0.013, 0.13, 1.2, 11]}, "third": {"300 K": [0.021, 0.21, 1.9, 12], "600 K": [0.015, 0.15, 1.5, 9.9], "900 K": [0.01, 0.1, 0.98, 7.8]}}, "fermi_level_below_the_valence_band_top_eV": {"300 K": [-0.09, -0.03, 0.04, 0.14], "600 K": [-0.27, -0.15, -0.03, 0.11], "900 K": [-0.49, -0.31, -0.13, 0.07]}, "conductivity_mass_in_electron_masses": {"300 K": [1.0, 1.0, 1.2, 1.8], "600 K": [1.6, 1.6, 1.7, 2.1], "900 K": [2.2, 2.2, 2.2, 2.5]}, "seebeck_mass_in_electron_masses": {"300 K": [1.6, 1.6, 2.2, 3.4], "600 K": [2.7, 2.7, 2.8, 3.0], "900 K": [2.7, 2.7, 2.8, 2.7]}, "highest_power_factor_over_relaxation_time_1e10_W_per_m_K2_s": {"300 K": 15, "600 K": 31, "900 K": 37}, "doping_at_that_power_factor_per_cm3": {"300 K": 8e+20, "600 K": 8e+20, "900 K": 1e+21}, "seebeck_coefficient_at_that_power_factor_microvolt_per_K": {"300 K": 106, "600 K": 163, "900 K": 181}, "gap_of_these_bands_eV": 2.03}, "ground_state": {"method": "r²SCAN+rVV10", "program": "dft", "energy_above_hull_meV_per_atom": 43, "magnetic_order": "none"}, "notes_on_the_results": {"notes": ["The bands are r²SCAN's, corrected by a fit to HSE06's own levels at 53 k-points. Near the edges the fit misses a point that is left out of it by about 3 meV, on average.", "The bands have a gap of 2.03 eV, against a gap of 1.39 eV in r²SCAN with spin–orbit coupling.", "Within 0.3 eV of their top, the valence bands have maxima at Γ (one valley), at a point near k = (0.67, 0, −0.64) (2 valleys, in one spin–orbit branch, 0.05 eV lower) and at a point near k = (0.67, 0, −0.65) (2 valleys, in one spin–orbit branch, 0.07 eV lower). Here k is in the reciprocal axes of the conventional cell. Valleys with a barrier of under 15 meV between them count as one. Where the coupling parts the spins, a valley that is named for a point may lie beside it.", "The highest power factor is sought among the dopings of 10¹⁷ to 10²¹ per cm³ that give the coefficient the carriers' own sign, and leave the Fermi level within 0.5 eV of the gap. At 900 K it is still rising at one of those limits."]}, "run_times": {"this_property": ["r²SCAN single point, 2 runs (6 atoms): 10 s (60 k-points) and 18 s (6×6×6 k-mesh) on 4 vCPUs (AMD EPYC).", "r²SCAN single point with band energies, 2 runs (6 atoms, 60 k-points): 10 s (bands at 15 k-points) and 23 s (bands at 117 k-points) on 4 vCPUs (AMD EPYC).", "r²SCAN+SOC single point with band energies, 6 runs (6 atoms, 60 k-points): from 11 s (bands at 16 k-points) to 24 s (bands at 109 k-points) on 16 vCPUs (AMD EPYC), summing to 1.9 min.", "r²SCAN+SOC single point with band energies (6 atoms, 60 k-points, bands at 10 k-points): 20 s on 4 vCPUs (AMD EPYC).", "Gaussian-process model of a hybrid's correction to the bands, 3 runs: 1 to 2 s each on 4 vCPUs (AMD EPYC), summing to 5 s.", "HSE06+SOC single point with band energies, 2 runs (6 atoms, 3×3×3 k-mesh, light settings): 81 s (bands at 19 k-points) and 1.7 min (bands at 24 k-points) on 16 vCPUs (AMD EPYC).", "BoltzTraP2, band interpolation and Boltzmann transport (6 atoms, 12 bands, 362 irreducible k-points): 9 s on 4 vCPUs (AMD EPYC).", "BoltzTraP2, band interpolation and search for valleys (6 atoms, 12 bands, 362 irreducible k-points): 4 s on 4 vCPUs (AMD EPYC).", "Together these used 86 vCPU-minutes."]}}